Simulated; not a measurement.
{"formula": "Ti3Ir", "space_group": "Pm-3n", "property": "relaxed structure and ground state", "method": {"name": "PBE0", "program": "dft", "in_general": "The crystal is relaxed with density functional theory in a plane-wave PAW code, using PBE0, a hybrid functional with a quarter of exact exchange, with spin. DFT starts from a learned potential's guess (PET-MAD or PET-OMat) where that lies near the starting structure, and from the starting structure too where the guess goes far. A few collinear magnetic orders are tried wherever a moment survives, and the relaxation keeps the starting symmetry unless such an order lowers it. All this is at 0 K, for perfectly ordered crystals, without zero-point energy, spin–orbit coupling, a Hubbard U or long-range dispersion forces. Here r²SCAN relaxes each crystal first and searches its magnetic orders. PBE0 then relaxes it again on a coarser k-mesh, and its energy is corrected to the usual mesh by the change that r²SCAN shows between the two. In HSE06, where we tested it, that leaves an error of about 2 meV per atom in an insulator, and up to 20 in a metal. Where both functionals give a crystal no moments and a gap of over 0.15 eV, and r²SCAN shows that the coarser mesh displaces its structure, that is corrected in the same way.", "caveats": ["In a magnetic alloy or element, PBE0 has several states of the d orbitals, and one of lower symmetry may lie below this one. In our tests in HSE06 one did in four of eight such metals, by 0.04 to 0.21 eV per atom. Opposed spins can themselves lower the symmetry and reach such a state, so the difference between the two orders may be off by as much."]}, "notes": ["In a magnetic alloy or element, PBE0 has several states of the d orbitals, and one of lower symmetry may lie below this one. In our tests in HSE06 one did in four of eight such metals, by 0.04 to 0.21 eV per atom. Opposed spins can themselves lower the symmetry and reach such a state, so the difference between the two orders may be off by as much.", "PBE0 began from r²SCAN's result, and ran on a coarser k-mesh. Its energy is corrected to the usual mesh by the change that r²SCAN shows between the two, which in a metal leaves it uncertain by 5 to 20 meV per atom."], "values": {"volume_Å3_per_atom": 15.53, "density_g_per_cm3": 8.98, "band_gap_eV": 0.0, "magnetic_order": "ferrimagnetic", "net_spin_moment_μB_per_formula_unit": 0.16, "largest_atomic_spin_moment_μB": 0.45}, "structure": {"cell": {"a": 4.99}, "sites": [["Ti", "6c", 0.25, 0, 0.5], ["Ir", "2a", 0, 0, 0]], "relaxed_in": "PBE0", "starting_structure": "a measured one from the Crystallography Open Database", "before_relaxation": {"space_group": "Pm-3n", "cell": {"a": 5.009}, "sites": [["Ti", "6c", 0.25, 0, 0.5], ["Ir", "2a", 0, 0, 0]]}}, "measured": ["Measured at an unlisted temperature: a = 5.009 Å (Eremenko et al., Soviet Powder Metallurgy and Metal Ceramics 5, 487, 1966; COD 1537950). The relaxed volume is 1.1% smaller."], "notes_on_the_results": {"notes": ["Relaxed Ti₃Ir: space group Pm-3n, 8 atoms in the primitive cell, 15.53 Å³ per atom, 8.98 g/cm³", "Neighbours: Ti has 10 Ti (2 at 2.49 and 8 at 3.06 Å) and 4 Ir at 2.79 Å. Ir has 12 Ti at 2.79 Å [icosahedron].", "Formation energy: −0.644 eV per atom, from ω-Ti (space group P6/mmm; PBE0 puts this form 12 meV per atom lower than hcp Ti) and fcc Ir (space group Fm-3m).", "Magnetism: ferrimagnetic, with a net moment of 0.16 μB per formula unit (μ₀M = 0.030 T). Spins are parallel out to 2.49 Å, and opposed in 2/3 of the Ti–Ti pairs at 3.06 Å. The moments within atomic spheres, whose radii are about 0.4 of each atom's shortest bond and so grow with it, are Ti 0.30 and −0.45 μB. r²SCAN searched the magnetic orders from 11 collinear starts, and its best with opposed spins was then relaxed in PBE0, as were parallel spins. In PBE0 it lies 40 meV per Ti below them, give or take 27 on these k-meshes. In r²SCAN itself, the best order with opposed spins lies 4.1 meV per Ti below parallel spins.", "This order strains the crystal by up to 0.5%, which is averaged out in the structure above.", "r²SCAN had relaxed the crystal to 15.66 Å³ per atom.", "Band gap (PBE0): none, so it is a metal."]}, "run_times": {"this_calculation": ["r²SCAN single point, 14 runs (8 atoms): from 3 s (256 k-points, light settings) to 39 s (686 k-points, spin-polarised) on 4 vCPUs (AMD EPYC), summing to 2.6 min.", "r²SCAN single point (16 atoms, 128 k-points, spin-polarised, light settings): 9 s on 16 vCPUs (AMD EPYC).", "r²SCAN relaxation (8 atoms, 500 k-points, spin-polarised, 4 steps): 6 s on 16 vCPUs (AMD EPYC).", "r²SCAN single point, 6 runs (spin-polarised, light settings): from 35 s (8 atoms, 256 k-points) to 69 s (16 atoms, 128 k-points) on 4 vCPUs (AMD EPYC), summing to 4.9 min.", "r²SCAN single point (16 atoms, 128 k-points, spin-polarised, light settings): 16 s on 16 vCPUs (AMD EPYC).", "PBE0 single point, 5 runs (8 atoms, 5×5×5 k-mesh, spin-polarised): 61 s to 4.8 min each on 16 vCPUs (AMD EPYC), summing to 13 min.", "PBE0 relaxation, 2 runs (8 atoms, 5×5×5 k-mesh, spin-polarised): 2.2 min (4 steps) and 8.1 min (6 steps) on 16 vCPUs (AMD EPYC).", "Together these used 6.9 vCPU-hours."]}}